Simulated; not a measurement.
{"formula": "K2ZnSb(SH)S3", "space_group": "P-1", "property": "Seebeck coefficient against doping and temperature", "of": {"carriers": "electrons"}, "method": {"name": "Boltzmann equation at a constant relaxation time, on r²SCAN's bands with spin–orbit coupling", "program": "The DFT code and BoltzTraP2 26.3.1", "known_error": "In our only tests with gaps over 1 eV in r²SCAN, on three oxides and TiCoSb, whose gaps reach 2.2 eV, it fell short of all 14 measured coefficients, typically by a third. Our checks add no k-points between the lines that a note describes, so a value can occasionally be off by several times what they show, above all where many bands cross near an edge, as in a supercell."}, "notes": ["Each mass is that of one parabolic band with as many electrons and the same conductivity or Seebeck coefficient.", "The values without an axis are for grains of all orientations side by side. In so low a symmetry the axes are the conductivity's principal ones, which are found anew at each doping and temperature.", "While one sign of carrier conducts, the coefficient depends on how the relaxation time changes with energy, and not on its length. The second set of values has scattering in proportion to the density of states, which in doped crystals missed measurements by more, nearly always falling short, and sometimes had the wrong sign.", "The highest power factor is sought among the dopings of 10¹⁷ to 10²¹ per cm³ that give the coefficient the carriers' own sign, and leave the Fermi level within 0.5 eV of the gap.", "Doping only moves the Fermi level in the static crystal's bands, which is crude at 10²¹ per cm³. Phonon drag and polarons are left out, and whether the crystal can be so doped or so heated isn't calculated.", "The remaining notes are on the crystal's structure and ground state.", "The gap in r²SCAN is typically 20 to 30% too narrow, by our tests."], "values": {"net_doping_per_cm3": [1e+18, 1e+19, 1e+20, 1e+21], "seebeck_coefficient_microvolt_per_K": {"300 K": [-551, -357, -192, -65], "600 K": [-678, -480, -286, -109], "900 K": [-731, -533, -336, -149]}, "seebeck_coefficient_with_scattering_by_density_of_states_microvolt_per_K": {"300 K": [-449, -253, -76, 6], "600 K": [-575, -378, -186, -41], "900 K": [-650, -452, -257, -94]}, "seebeck_coefficient_by_axis_microvolt_per_K": {"best conducting": {"300 K": [-557, -363, -196, -60], "600 K": [-677, -479, -285, -106], "900 K": [-731, -532, -336, -149]}, "second": {"300 K": [-530, -336, -173, -71], "600 K": [-671, -473, -282, -114], "900 K": [-730, -532, -336, -150]}, "third": {"300 K": [-557, -364, -207, -86], "600 K": [-692, -494, -300, -119], "900 K": [-734, -536, -338, -145]}}, "conductivity_over_relaxation_time_1e18_per_ohm_m_s": {"300 K": [0.025, 0.24, 2.1, 12], "600 K": [0.013, 0.13, 1.3, 8.8], "900 K": [0.0093, 0.092, 0.9, 7.1]}, "conductivity_over_relaxation_time_by_axis_1e18_per_ohm_m_s": {"best conducting": {"300 K": [0.05, 0.49, 4.4, 25], "600 K": [0.027, 0.27, 2.6, 18], "900 K": [0.019, 0.19, 1.8, 14]}, "second": {"300 K": [0.017, 0.17, 1.4, 6.9], "600 K": [0.0082, 0.082, 0.77, 5.2], "900 K": [0.0056, 0.056, 0.54, 4.3]}, "third": {"300 K": [0.0077, 0.076, 0.64, 4.4], "600 K": [0.0047, 0.047, 0.45, 3.4], "900 K": [0.0034, 0.034, 0.33, 2.7]}}, "fermi_level_above_the_conduction_band_bottom_eV": {"300 K": [-0.09, -0.03, 0.04, 0.13], "600 K": [-0.28, -0.16, -0.04, 0.11], "900 K": [-0.49, -0.31, -0.13, 0.07]}, "conductivity_mass_in_electron_masses": {"300 K": [1.1, 1.2, 1.3, 2.3], "600 K": [2.1, 2.1, 2.2, 3.2], "900 K": [3.0, 3.0, 3.1, 4.0]}, "seebeck_mass_in_electron_masses": {"300 K": [1.6, 1.6, 1.9, 2.2], "600 K": [2.1, 2.1, 2.1, 2.0], "900 K": [2.1, 2.1, 2.1, 2.0]}, "highest_power_factor_over_relaxation_time_1e10_W_per_m_K2_s": {"300 K": 9.5, "600 K": 14, "900 K": 17}, "doping_at_that_power_factor_per_cm3": {"300 K": 3e+20, "600 K": 4e+20, "900 K": 6e+20}, "seebeck_coefficient_at_that_power_factor_microvolt_per_K": {"300 K": -132, "600 K": -181, "900 K": -188}, "gap_of_these_bands_eV": 3.11}, "structure": {"cell": {"a": 7.101, "b": 7.383, "c": 8.703, "alpha": 78.2, "beta": 89.04, "gamma": 86.51}, "sites": [["K", "2i", 0.205, 0.154, 0.0563], ["K", "2i", 0.268, 0.8866, 0.5828], ["Zn", "2i", 0.2617, 0.6241, 0.2147], ["Sb", "2i", 0.2523, 0.395, 0.6188], ["H", "2i", 0.4009, 0.6319, 0.9069], ["S", "2i", 0.0062, 0.8049, 0.2948], ["S", "2i", 0.2192, 0.6129, 0.9501], ["S", "2i", 0.3041, 0.3216, 0.3589], ["S", "2i", 0.4956, 0.1804, 0.7573]], "relaxed_in": "r²SCAN", "starting_structure": "a calculated one from the Open Quantum Materials Database"}, "ground_state": {"method": "r²SCAN", "program": "dft", "energy_above_hull_meV_per_atom": 0, "magnetic_order": "none"}, "notes_on_the_results": {"notes": ["The bands have a gap of 3.11 eV, against a gap of 3.14 eV without spin–orbit coupling.", "Within 0.3 eV of their bottom, the conduction bands have minima at the zone-boundary point k = (0, 0.5, 0) (one valley), at a point near k = (0.37, 0.12, 0.08) (2 valleys, 0.09 eV higher), at the zone-boundary point k = (0.5, 0, 0) (one valley, 0.20 eV higher) and at a point near k = (0, 0.32, 0.25) (2 valleys, 0.22 eV higher). Here k is in the reciprocal axes of the conventional cell. Valleys with a barrier of under 15 meV between them count as one. Where two bands cross, the interpolation can make the crossing look like a valley.", "The sums count the calculated bands' states within 1.2 eV of the band edges, with BoltzTraP2's limit on the Fermi function's argument (fd._FD_XMAX) set to 60. For the second set, our script finds the mean squared velocity at each energy in bins of 0.005 meV, on up to eight randomly shifted k-meshes.", "BoltzTraP2 interpolated the bands from 880 k-points that symmetry leaves distinct, and misses further points near the edges by about 1 meV. The crystal's lattice planes lie up to 8.5 Å apart, so each k-point near a band edge was put on a line of 12 across the zone, at right angles to those planes. As a check, the sums were repeated with lines of half as many, and with a Fourier series that is smoother from one line to the next, each time with other random shifts. That changes the given tables of Seebeck coefficients and conductivities by 1% or less, with a coefficient's size taken as at least 86 μV/K and at most 500."]}, "run_times": {"this_property": ["r²SCAN+SOC single point with band energies, 4 runs (18 atoms, 24 k-points): from 37 s (bands at 39 k-points) to 2.4 min (bands at 135 k-points) on 16 vCPUs, summing to 5.5 min.", "r²SCAN+SOC single point with band energies, 3 runs (18 atoms, 24 k-points): from 4.3 min (bands at 191 k-points) to 6.8 min (bands at 190 k-points) on 16 vCPUs (Intel Xeon), summing to 16 min.", "BoltzTraP2, band interpolation and Boltzmann transport, 3 runs (18 atoms, 17 bands): from 28 s to 30 s (both of those: 880 irreducible k-points) on 4 vCPUs (AMD EPYC), summing to 86 s.", "BoltzTraP2, band interpolation and search for valleys (18 atoms, 17 bands, 314 irreducible k-points): 3 s on 4 vCPUs (AMD EPYC).", "Together these used 5.9 vCPU-hours."]}}